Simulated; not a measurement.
{"formula": "LaNiBi", "space_group": "F-43m", "property": "Pockels effect", "method": {"name": "r²SCAN perturbation theory for χ⁽²⁾, the Raman tensors, the Born charges and the vibrations at Γ, in a clamped cell at 0 K and at low optical frequency", "program": "The DFT code, with our own scripts for combining those by Veithen, Gonze and Ghosez's formula", "known_error": "In our tests on three crystals whose gaps in r²SCAN are under 1.5 eV, CdSe's r was 0.9 times the measured one, GaAs's 1.4 times, and CuCl's had the wrong sign."}, "notes": ["r is in Voigt's notation, with x, y and z along a, b and c. Symmetry gives the entries that aren't listed, and all change sign in the inverted crystal.", "Each largest value is over all polarisations of the light and directions of the field. The field's sense, which isn't given, is the one that makes r positive, and its parts' signs follow that.", "A field E changes the refractive index n by −n³rE/2.", "A direction in square brackets is a lattice vector's.", "If spin–orbit coupling, which this response leaves out, makes the real gap narrower than r²SCAN's is without it, the electrons' response is probably larger, and if it closes or inverts the gap these values don't hold.", "The tests that give the known error had no compound of Bi.", "The remaining notes are on the crystal's structure and ground state.", "Without spin–orbit coupling, the gap in r²SCAN of a compound of Pb, Bi or Po can be far wider than the real one, as it is in PbTe and Bi₂Te₃.", "With spin–orbit coupling a gap in r²SCAN is usually too narrow, so it needn't be nearer the real one than the gap without."], "caution": "The crystal's structure or ground state is in some doubt; see the notes after the results.", "structure": {"cell": {"a": 6.705}, "sites": [["La", "4a", 0, 0, 0], ["Ni", "4c", 0.25, 0.25, 0.25], ["Bi", "4b", 0.5, 0.5, 0.5]], "relaxed_in": "r²SCAN", "starting_structure": "a calculated one from the Open Quantum Materials Database"}, "values": {"largest_r_pm_per_V": 3.65, "largest_n3r_pm_per_V": 344, "largest_n3r_over_the_permittivity_along_the_field_pm_per_V": 14.3, "of_the_largest_r": {"light_polarised": "along [111]", "field": "along [111]", "electrons_part_pm_per_V": 4.6, "ions_part_pm_per_V": -0.95, "clamped_permittivity_along_the_field": 24.1, "vibrations_that_give_most": [{"frequency_cm-1": 108, "part_pm_per_V": -1.08, "kinetic_energy": "79% on Ni and 21% on Bi"}, {"frequency_cm-1": 139, "part_pm_per_V": 0.13, "kinetic_energy": "66% on La and 28% on Bi"}]}, "r_pm_per_V": {"r41": 3.16}, "electrons_parts_pm_per_V": {"r41": 3.98}, "ions_parts_pm_per_V": {"r41": -0.82}, "refractive_index": 4.552}, "ground_state": {"method": "r²SCAN", "program": "dft", "energy_above_hull_meV_per_atom": 115, "magnetic_order": "none"}, "notes_on_the_results": {"notes": ["The electrons' response keeps r²SCAN's own gap, which is about 0.5 eV on its k-mesh, though a mesh can miss the band edges. The cell is clamped, as above its acoustic resonances, so the part that a piezoelectric strain adds is left out.", "The product n³r is largest for about the same light and field as r.", "The ratio of n³r to the clamped permittivity along the field is largest for about the same light and field as r.", "The remaining notes are on the crystal's structure and ground state.", "Learned potentials relaxed some other structures of this formula and put them higher, and DFT didn't calculate them, so one may still be lower."]}, "run_times": {"this_property": ["r²SCAN DFPT Raman tensors and χ⁽²⁾ with their ground state (3 atoms, 5×5×5 k-mesh, 11×11×11 k-mesh for the density and further k-points of its own for the field's response): 2.6 min on 16 vCPUs (Intel Xeon).", "r²SCAN DFPT Γ-point phonons, permittivity and Born charges with their ground state (3 atoms, 7×7×7 k-mesh, further k-points of its own for the field's response): 52 s on 4 vCPUs (Intel Xeon).", "Together these used 46 vCPU-minutes."]}}